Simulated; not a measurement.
{"formula": "La2CuIn8", "space_group": "P4/mmm", "property": "orbital make-up of the electronic states", "method": {"name": "r²SCAN, with Löwdin's projections of the states", "program": "our DFT code", "known_error": "In our tests on 61 crystals, our DFT code and VASP agreed within 0.05 eV on a centre and 1 point on a share nine times in ten, but another choice of orbitals often changes a share by 10 to 60% of itself, and typically moves a centre by 0.1 eV, or by 0.3 for an early metal's d and 0.7 for a metal's p."}, "notes": ["Our DFT code projects the states on free atoms' orbitals, made orthogonal by Löwdin's method, and our own script averages over energy, so counts and shares are approximate.", "A shell's centre is the mean energy of the middle 80% of its filled states, over all its element's atoms, and its marks are the means around their 10% and 90% points. Its count includes its share of the bonds, so a formally empty shell has one too.", "Energies are from the Fermi level, and states are counted down to −12 eV, or −17 for La 5d, In 5s and In 5p. A shell may have gaps between its marks, so its centre is a mean and needn't be a level. Weight in a distant band can pull a mark far out, and the centre too.", "Densities of states are of both spins, and are converged to about 5%, except beside narrow peaks and in dips. Those at the Fermi level are averaged over about 0.1 eV, so beside a steep edge they take in its tail.", "The rest of the states lies in shells that aren't named, such as most elements' outer s, or in no orbital, as between the atoms. Most metals' empty p shells aren't projected on, so their neighbours' counts and shares take in part of that weight.", "The d shell of La is wide enough to take in part of the neighbours' states, so its weight in the filled states and at the Fermi level can be too high.", "The f shell of La is empty in the free atom, so its count is mixed in from other states, and its weight in the filled states and at the Fermi level depends much on the projection.", "These states are calculated without spin–orbit coupling, which would split In 5p."], "values": {"filled_shells": {"La 5d": {"electrons_per_atom": 2.5, "centre_eV": -2.27, "lower_mark_eV": -5.8, "upper_mark_eV": -0.4}, "La 4f": {"electrons_per_atom": 0.1, "centre_eV": -1.18, "lower_mark_eV": -3.8, "upper_mark_eV": -0.1}, "Cu 3d": {"electrons_per_atom": 9.7, "centre_eV": -3.44, "lower_mark_eV": -4.1, "upper_mark_eV": -2.8}, "In 5s": {"electrons_per_atom": 1.2, "centre_eV": -5.32, "lower_mark_eV": -7.9, "upper_mark_eV": -2.0}, "In 5p": {"electrons_per_atom": 1.9, "centre_eV": -2.84, "lower_mark_eV": -6.9, "upper_mark_eV": -0.6}}, "states_at_the_fermi_level_per_eV_per_atom": 0.41, "mean_states_per_eV_per_atom_in_ranges_from_the_fermi_level": {"−1.5 to 0 eV": 0.5, "−0.3 to 0 eV": 0.41, "0 to 0.3 eV": 0.41, "0 to 1.5 eV": 0.5}, "shares_at_the_fermi_level_percent": {"In 5p": 50, "La 5d": 23, "In 5s": 15, "La 4f": 6, "Cu 3d": 3, "the rest": 4}, "states_at_the_fermi_level_per_eV_per_atom_of_its_element": {"La 5d": 0.51, "La 4f": 0.13, "Cu 3d": 0.11, "In 5s": 0.083, "In 5p": 0.28}}, "structure": {"cell": {"a": 4.768, "c": 12.307}, "sites": [["La", "2g", 0, 0, 0.308], ["Cu", "1a", 0, 0, 0], ["In", "2e", 0, 0.5, 0.5], ["In", "2h", 0.5, 0.5, 0.3049], ["In", "4i", 0, 0.5, 0.1195]], "relaxed_in": "r²SCAN", "starting_structure": "a calculated one from the Alexandria database"}, "ground_state": {"method": "r²SCAN", "program": "our DFT code", "energy_above_hull_meV_per_atom": 17, "magnetic_order": "none"}, "notes_on_the_results": {"notes": ["Within 1.5 eV of the Fermi level the density of states, per eV and atom and averaged over about 0.1 eV, is highest (0.82) at −1.45 eV. It stays above half of that from −2.12 to −0.98 eV, which reaches beyond those 1.5 eV. Within 1.5 eV of the Fermi level it is lowest (0.37) at −0.05 eV."]}, "run_times": {"this_property": ["Our DFT code, r²SCAN single point with density of states (11 atoms, 192 k-points, 1,176-point k-mesh for the density of states): 25 s on 16 vCPUs (AMD EPYC)."]}}